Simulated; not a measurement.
{"formula": "Ru2MnGe", "space_group": "Fm-3m", "property": "relaxed structure and ground state", "method": {"name": "revPBE", "program": "dft", "in_general": "The crystal is relaxed with density functional theory in a plane-wave PAW code, using revPBE, a GGA functional, with spin. DFT starts from a learned potential's guess (PET-MAD or PET-OMat) where that lies near the starting structure, and from the starting structure too where the guess goes far. A few collinear magnetic orders are tried wherever a moment survives, and the relaxation keeps the starting symmetry unless such an order lowers it. All this is at 0 K, for perfectly ordered crystals, without zero-point energy, spin–orbit coupling, a Hubbard U or long-range dispersion forces."}, "caution": "Some of these results are doubtful; see the notes after them.", "values": {"volume_Å3_per_atom": 13.7, "density_g_per_cm3": 9.99, "formation_energy_eV_per_atom": -0.258, "band_gap_eV": 0.0, "magnetic_order": "antiferromagnetic", "net_spin_moment_μB_per_formula_unit": 0.0, "largest_atomic_spin_moment_μB": 3.08}, "structure": {"cell": {"a": 6.029}, "sites": [["Ru", "8c", 0.25, 0.25, 0.25], ["Mn", "4a", 0, 0, 0], ["Ge", "4b", 0.5, 0.5, 0.5]], "relaxed_in": "revPBE", "starting_structure": "a calculated one from the Materials Cloud three-dimensional crystals database, as copied in the data set Massive Atomic Diversity", "before_relaxation": {"space_group": "Fm-3m", "cell": {"a": 5.924}, "sites": [["Ru", "8c", 0.25, 0.25, 0.25], ["Mn", "4a", 0, 0, 0], ["Ge", "4b", 0.5, 0.5, 0.5]]}}, "notes_on_the_results": {"notes": ["Relaxed Ru₂MnGe: space group Fm-3m, 4 atoms in the primitive cell, 13.70 Å³ per atom, 9.99 g/cm³", "Neighbours: Ru has 4 Mn at 2.61 Å, 4 Ge at 2.61 Å and 6 Ru at 3.01 Å. Mn has 8 Ru at 2.61 Å and 6 Ge at 3.01 Å. Ge has 8 Ru at 2.61 Å and 6 Mn at 3.01 Å.", "Formation energy: −0.258 eV per atom, from hcp Ru (space group P6_3/mmc), α-Mn (space group I-43m, taken as ferrimagnetic, unlike the real metal) and Ge (space group Fd-3m).", "Magnetism: antiferromagnetic, with no net moment. Spins are opposed in half of the Mn–Mn pairs at 4.26 Å and in all at 6.03 Å. The spins form alternating (111) layers, 3.5 Å apart. The moments within atomic spheres, whose radii are about 0.4 of each atom's shortest bond and so grow with it, are Ru ±0.07, Mn ±3.08 μB.", "This is the lowest state found from four collinear starts. On the structure relaxed from parallel spins, rougher runs with fewer k-points give the states these energies in meV per Mn, by the share of Mn–Mn pairs that are opposed: this order (half at 4.26 Å and all at 6.03 Å), −41; parallel, 0; 2/3 at 4.26 Å and none at 6.03 Å, +42; 2/3 at 4.26 Å and 1/3 at 6.03 Å, +61. With each relaxed and with the full k-points, this state lies 36 meV per Mn below parallel spins.", "This order shifts atoms by up to 0.01 Å, which is averaged out in the structure above.", "Band gap (revPBE): none, so it is a metal. The density of states at the Fermi level, averaged over about 0.1 eV, is 0.64 per eV per atom."]}, "run_times": {"this_calculation": ["revPBE single point, 7 runs (spin-polarised): from 3 s (4 atoms, 6×6×6 k-mesh) to 10 s (16 atoms, 128 k-points, light settings) on 4 vCPUs (AMD EPYC), summing to 45 s.", "revPBE relaxation, 2 runs (4 atoms, spin-polarised): 7 s (9×9×9 k-mesh, 5 steps) and 11 s (16×16×16 k-mesh, 4 steps) on 4 vCPUs (AMD EPYC).", "revPBE relaxation (8 atoms, 392 k-points, spin-polarised, 4 steps): 5 s on 16 vCPUs (AMD EPYC).", "revPBE single point with band energies (8 atoms, 864 k-points, bands at 213 k-points, spin-polarised): 19 s on 16 vCPUs (AMD EPYC).", "Together these used 11 vCPU-minutes."]}}